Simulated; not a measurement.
{"formula": "HgCdTe2", "space_group": "P3m1", "property": "effective masses", "method": {"name": "r²SCAN+rVV10 without spin–orbit coupling or phonons, as the bare bands' conductivity masses, averaged over each edge's carriers at 300 K", "program": "The DFT code and BoltzTraP2 26.3.1"}, "notes": ["A carrier's mass is the harmonic mean over directions.", "The distance to the next band is the least at one k-point, among the states within 0.1 eV of the edge.", "A density-of-states mass gives the effective density of states at 300 K, and can lie under the conductivity mass where a band isn't parabolic.", "Spin–orbit coupling on its heavy atoms can change the masses markedly.", "Spin–orbit coupling splits a degenerate valence top, and can make the holes' density-of-states mass lighter.", "The remaining notes are on the crystal's structure and ground state.", "With spin–orbit coupling a gap in r²SCAN+rVV10 is usually too narrow, so it needn't be nearer the real one than the gap without."], "caution": "Some of these results are doubtful; see the notes after them.", "values": {"electron_mass_mₑ": 0.035, "electron_masses_by_direction_mₑ": {"in the ab plane": 0.032, "along c": 0.043}, "electron_density_of_states_mass_mₑ": 0.03, "effective_density_of_conduction_states_at_300_K_per_cm3": 1.3e+17, "conduction_bottom_at": "Γ", "distance_to_the_next_conduction_band_eV": 1.28, "hole_mass_mₑ": 0.72, "hole_masses_by_direction_mₑ": {"in the ab plane": 0.62, "along c": 1.1}, "hole_density_of_states_mass_mₑ": 1.1, "effective_density_of_valence_states_at_300_K_per_cm3": 2.9e+19, "valence_top_at": "Γ", "distance_to_the_next_valence_band_eV": 0.0}, "structure": {"cell": {"a": 4.606, "c": 7.556}, "sites": [["Hg", "1a", 0, 0, 0], ["Cd", "1b", "1/3", "2/3", 0.4985], ["Te", "1a", 0, 0, 0.3747], ["Te", "1b", "1/3", "2/3", 0.8731]], "relaxed_in": "r²SCAN+rVV10", "starting_structure": "a calculated one from the Open Quantum Materials Database"}, "ground_state": {"method": "r²SCAN+rVV10", "program": "dft", "energy_above_hull_meV_per_atom": 9, "magnetic_order": "none"}, "notes_on_the_results": {"notes": ["Two bands meet at the valence top.", "Spin–orbit coupling may invert these bands, which would make these masses false.", "The remaining notes are on the crystal's structure and ground state.", "In r²SCAN+rVV10, a gap as narrow as this crystal's is often half the real one, or less."], "on_the_method": {"known_error": "Spin–orbit coupling takes much of this crystal's gap, so these masses can be far off, which our tests don't cover."}}, "run_times": {"this_property": ["r²SCAN+rVV10 single point with band energies, 4 runs (4 atoms, 196 k-points): from 8 s (bands at 54 k-points) to 11 s (bands at 124 k-points) on 4 vCPUs (AMD EPYC), summing to 39 s.", "r²SCAN+rVV10 single point with band energies, 2 runs (4 atoms, 196 k-points, bands at 320 k-points): 7 s each on 16 vCPUs (AMD EPYC).", "BoltzTraP2, band interpolation and Boltzmann transport (4 atoms, 4 bands, 322 irreducible k-points): 16 s on 4 vCPUs (AMD EPYC).", "Together these used 7.4 vCPU-minutes."]}}